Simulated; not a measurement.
{"material": "Hf0.5Zr0.5O2 with Ca on 6.25% of the cation sites and compensating vacancies on 3.12% of the O sites, as a (111) film at -2% biaxial strain", "wanted": "its permittivity, stiffness and piezoelectric constants", "series": ["Hf0.5Zr0.5O2 with n Ca on cation sites and n anion vacancies, in a cell of 32 formula units, as a (111) film at -2% strain: the number n changes", "Hf0.5Zr0.5O2 with 2 X on cation sites and 2 anion vacancies, in a cell of 32 formula units, as a (111) film at -2% strain: the element X changes", "Hf0.5Zr0.5O2 with 2 Ca on cation sites and 2 anion vacancies, in a cell of 32 formula units, as a (111) film: the strain changes", "Fluorite oxides with 2 Ca on cation sites and 2 anion vacancies, in a cell of 32 formula units, as a (111) film at -2% strain: the host changes"], "method": "Plane-wave PAW DFT in our DFT code, at 0 K, in a neutral periodic cell of 32 formula units, Hf15Zr15Ca2O62, with a smooth cutoff centred at 570 eV (510 in HSE06). Structures were searched with the learned potential PET-MAD, and relaxed on the forces of r²SCAN+rVV10. The cations are in one fixed quasi-random arrangement. Vacancies and guest anions are on the lowest sites that a search of each stress-free phase found. The search for the tetragonal phase leans against forms in which Hf and Zr lose their eighth bond, so such a form can lie lower. The film is a bulk cell with no surfaces, whose plane is held at this strain from the same composition's stress-free polar phase (positive is tensile). It can stretch and shear out of that plane. The other phases are clamped to that plane, each in the lowest of the orientations that fit it best. One that wasn't found may last in an orientation that fits less well. Values in r²SCAN, PBEsol and LDA are each relaxed again in that functional, on its own lattice. Gaps are between the last filled and the first empty level on four k-points that include Γ, after a search for lower electronic states, and HSE06's are on the r²SCAN+rVV10 structures. Optical permittivities and Born charges are by perturbation theory, on k-points that our DFT code refines. The ions' harmonic response, the stiffness and the Berry phases are by finite differences on the k-point (¼, ¼, ¼).", "definitions": "Permittivities are relative and at fixed strain, stiffnesses are at fixed field, and piezoelectric constants are the proper ones. All are those of one domain, with no part from moving walls, hopping defects or a change of phase. Axes 1, 2 and 3 are x, y and z, which lie along or near each cell's a, b and c. In the polar phase a is the long axis, and c points along the polarisation as counted from the fluorite structure. The tetragonal phase has a cell like the fluorite's, and its fourfold axis is that of its largest shift, which is usually a. d33f is along the normal of the film, with the plane across it clamped. A mean is a third of the trace. Stiffnesses are the slopes of the stress in the strained state, and C13 is that of σ3. The effective polar frequency is that at which one vibration with all the Born charges' strength would give the ions' part of the permittivity. The shifts are means along axis 3, for a field or a strain along it, and linearity is tested only there. Coordinations are Hoppe's effective ones.", "known_errors": ["Mean errors of r²SCAN+rVV10 against measurements at room temperature, with marks that were set beforehand: monoclinic and polar fluorites' static permittivity, 17% on 4 values (mark 25%); bulk yttria-stabilised zirconia's static permittivity, 21% on 4 values (mark 20%) and 44% on 1 change with doping, which misses; doped tetragonal and cubic films' static permittivity, 41% on 6 values (mark 25%), which misses; yttria-stabilised zirconia's optical permittivity, 9% on 1 value (mark 10%).", "For HfO2 and its alloys alone, the sizes were off by these amounts: static permittivity −31 to +145% (8 values).", "For ZrO2 and its alloys alone, the sizes were off by these amounts: static permittivity −11 to +27% (6 values); optical permittivity +9% (1 value).", "Laboratories differ by up to about half on these permittivities. Stiffnesses, piezoelectric constants, strained films and uncompensated vacancies weren't checked against measurements.", "Against denser k-meshes, in one or two doped cells, the semilocal permittivities, stiffnesses and e33 moved by 0.2% at most, and the shears' e by under 2%, but the one k-point splits tetragonal HfO2's two equal principal values by up to 6%.", "In 16 polar cells VASP, along our DFT code's patterns of shifts, differed on average by 2.9% in the ions' part of ε33, 3.7% in e33 and 0.6% in C33.", "In 3 doped hafnias, the standard deviation between two or three quasi-random arrangements was 0 to 2% in the monoclinic phase's mean static permittivity, 1 to 5% in the polar one's, 18 to 39% in the tetragonal one's and 7 to 43% in e33.", "In 5 doped zirconias, the standard deviation between two or three quasi-random arrangements was 0 to 1% in the monoclinic phase's mean static permittivity, 1 to 10% in the polar one's, 2 to 7% in the tetragonal one's and 3 to 32% in e33."], "doubts": ["Some of these results are doubtful; see the notes after them."], "phases": {"polar orthorhombic (Pca2₁)": {"mean_static_permittivity": {"r²SCAN+rVV10": 22.5, "r²SCAN": 23.3, "PBEsol": 23.9, "LDA": 23.3}, "static_permittivity_normal_to_the_film": {"r²SCAN+rVV10": 24.2, "r²SCAN": 25.5, "PBEsol": 25.8, "LDA": 24.6}, "static_permittivity_11_22_33": {"r²SCAN+rVV10": [19.2, 21.9, 26.3], "r²SCAN": [19.9, 22.7, 27.2], "PBEsol": [20.4, 23.6, 27.6], "LDA": [19.3, 22.4, 28.1]}, "mean_optical_permittivity": {"r²SCAN+rVV10": 4.77, "r²SCAN": 4.74, "PBEsol": 5.18, "LDA": 5.19}, "e33_C_per_m2": {"r²SCAN+rVV10": -1.81, "r²SCAN": -1.54, "PBEsol": -1.67, "LDA": -2.06}, "e31_C_per_m2": {"r²SCAN+rVV10": -0.6, "r²SCAN": -0.72, "PBEsol": -0.52, "LDA": -0.06}, "e32_C_per_m2": {"r²SCAN+rVV10": -1.91, "r²SCAN": -1.87, "PBEsol": -1.81, "LDA": -1.95}, "e15_C_per_m2": {"r²SCAN+rVV10": -0.13, "r²SCAN": -0.22, "PBEsol": -0.13, "LDA": 0.01}, "e24_C_per_m2": {"r²SCAN+rVV10": 0.62, "r²SCAN": 0.63, "PBEsol": 0.66, "LDA": 0.7}, "d33f_pm_per_V": {"r²SCAN+rVV10": -4.79, "r²SCAN": -5.83, "PBEsol": -4.98, "LDA": -4.34}, "C11_C22_C33_GPa": {"r²SCAN+rVV10": [397, 378, 377], "r²SCAN": [382, 379, 384], "PBEsol": [378, 365, 366], "LDA": [404, 383, 379]}, "C23_C13_C12_GPa": {"r²SCAN+rVV10": [130, 139, 171], "r²SCAN": [131, 131, 162], "PBEsol": [129, 136, 165], "LDA": [137, 155, 186]}, "C44_C55_C66_GPa": {"r²SCAN+rVV10": [87, 80, 112], "r²SCAN": [85, 73, 105], "PBEsol": [81, 73, 105], "LDA": [84, 79, 113]}, "gap_eV": {"r²SCAN+rVV10": 3.98, "r²SCAN": 4.06, "PBEsol": 3.57, "LDA": 3.53, "HSE06": 5.13}, "lattice_constants_A": {"r²SCAN+rVV10": [5.211, 5.012, 5.078], "r²SCAN": [5.226, 5.025, 5.094], "PBEsol": [5.203, 5.008, 5.073], "LDA": [5.156, 4.97, 5.031]}, "what_explains_them_in_r²SCAN+rVV10": {"angles_deg": [88.4, 88.5, 88.6], "volume_per_cation_site_A3": 33.12, "density_g_per_cm3": 8.018, "by_element": {"Ca": {"coordination": 6.0, "bond_A": 2.292, "bader_charge_e": 1.58, "mean_born_charge_e": 2.56, "shift_against_O_pm_per_MV_per_cm": 0.88, "shift_against_O_pm_per_percent_of_strain": -1.96}, "Hf": {"coordination": 6.6, "bond_A": 2.111, "bader_charge_e": 2.72, "mean_born_charge_e": 5.18, "shift_against_O_pm_per_MV_per_cm": 0.92, "shift_against_O_pm_per_percent_of_strain": -1.25}, "Zr": {"coordination": 6.5, "bond_A": 2.126, "bader_charge_e": 2.68, "mean_born_charge_e": 5.27, "shift_against_O_pm_per_MV_per_cm": 0.99, "shift_against_O_pm_per_percent_of_strain": -1.28}, "O": {"coordination": 3.4, "bond_A": 2.122, "bader_charge_e": -1.36, "mean_born_charge_e": -2.61}}, "mean_stress_in_the_plane_GPa": -7.6, "anions'_mean_polar_shift_A": 0.271, "vacancies'_and_guest_anions'_sites": [{"what": "anion vacancy", "bonded_sites": ["Ca", "Hf", "Zr"], "nearest_dopant_A": 2.0, "nearest_vacancy_A": 6.8}, {"what": "anion vacancy", "bonded_sites": ["Ca", "Hf", "Zr"], "nearest_dopant_A": 2.1, "nearest_vacancy_A": 6.8}], "effective_polar_frequency_per_cm": 307, "ions'_part_of_the_permittivity_33": {"linear": 21.6, "between fields of ±1 MV/cm": 21.7}, "with_the_ions_clamped": {"e33_C_per_m2": 0.56, "C33_GPa": 443}, "ions'_part_of_e33_C_per_m2": {"linear": -2.37, "between strains of ±0.5%": -2.37}}}, "tetragonal (P4₂/nmc)": {"orientation": "It has its fourfold axis at about 55° to the film's normal.", "mean_static_permittivity": {"r²SCAN+rVV10": 23.7, "r²SCAN": 24.4, "PBEsol": 24.8, "LDA": 25.0}, "static_permittivity_normal_to_the_film": {"r²SCAN+rVV10": 26.4, "r²SCAN": 27.3, "PBEsol": 27.4, "LDA": 29.2}, "static_permittivity's_principal_values": {"r²SCAN+rVV10": [21.4, 23.0, 26.6], "r²SCAN": [22.0, 23.6, 27.5], "PBEsol": [22.7, 24.0, 27.7], "LDA": [21.6, 24.3, 29.3]}, "mean_optical_permittivity": {"r²SCAN+rVV10": 4.77, "r²SCAN": 4.75, "PBEsol": 5.18, "LDA": 5.19}, "gap_eV": {"r²SCAN+rVV10": 4.27, "r²SCAN": 4.3, "PBEsol": 3.77, "LDA": 3.78, "HSE06": 5.4}, "lattice_constants_A": {"r²SCAN+rVV10": [5.108, 5.082, 5.133], "r²SCAN": [5.122, 5.094, 5.149], "PBEsol": [5.102, 5.076, 5.128], "LDA": [5.055, 5.035, 5.081]}, "share_of_Hf_and_Zr_with_eight_bonds_of_those_that_vacancies_allow": {"r²SCAN+rVV10": 0.27, "r²SCAN": 0.22, "PBEsol": 0.22, "LDA": 0.36}, "what_explains_them_in_r²SCAN+rVV10": {"angles_deg": [87.0, 89.0, 89.0], "volume_per_cation_site_A3": 33.25, "density_g_per_cm3": 7.986, "by_element": {"Ca": {"coordination": 7.0, "bond_A": 2.369, "bader_charge_e": 1.6, "mean_born_charge_e": 2.54, "shift_against_O_pm_per_MV_per_cm": 0.72}, "Hf": {"coordination": 6.7, "bond_A": 2.123, "bader_charge_e": 2.73, "mean_born_charge_e": 5.24, "shift_against_O_pm_per_MV_per_cm": 0.7}, "Zr": {"coordination": 6.7, "bond_A": 2.142, "bader_charge_e": 2.68, "mean_born_charge_e": 5.26, "shift_against_O_pm_per_MV_per_cm": 0.69}, "O": {"coordination": 3.5, "bond_A": 2.14, "bader_charge_e": -1.36, "mean_born_charge_e": -2.62}}, "mean_stress_in_the_plane_GPa": -4.0, "anions'_mean_tetragonal_shift_along_a_b_c_A": [0.06, 0.08, 0.16], "vacancies'_and_guest_anions'_sites": [{"what": "anion vacancy", "bonded_sites": ["Ca", "Hf", "Hf", "Zr"], "nearest_dopant_A": 2.0, "nearest_vacancy_A": 3.2}, {"what": "anion vacancy", "bonded_sites": ["Ca", "Hf", "Zr", "Zr"], "nearest_dopant_A": 2.1, "nearest_vacancy_A": 3.2}], "effective_polar_frequency_per_cm": 296, "ions'_part_of_the_permittivity_33": {"linear": 18.1, "between fields of ±1 MV/cm": 18.1}}}, "monoclinic (P2₁/c)": {"not_found": "It relaxed to a structure nearer to the tetragonal phase. It ended 0.28 Å rms from the pure tetragonal phase, with 0 atoms over 0.7 Å from its sites, and 18% of the way to the antipolar phase."}}, "changes": {"from": "Hf0.5Zr0.5O2 with Ca on 6.25% of the cation sites and compensating vacancies on 3.12% of the O sites, as a (111) film at 0% biaxial strain", "the polar phase's static permittivity normal to the film": {"r²SCAN+rVV10": 0.9, "r²SCAN": 1.6, "PBEsol": 1.3, "LDA": 1.1, "methods_agree_on_the_sign": "yes"}, "the polar phase's e33, in C/m²": {"r²SCAN+rVV10": -0.65, "r²SCAN": -0.57, "PBEsol": -0.62, "LDA": -0.82, "methods_agree_on_the_sign": "yes"}, "the polar phase's d33 with its plane clamped, in pm/V": {"r²SCAN+rVV10": -3.08, "r²SCAN": -3.95, "PBEsol": -3.36, "LDA": -3.3, "methods_agree_on_the_sign": "yes"}, "the tetragonal phase's static permittivity normal to the film, with its fourfold axis at about 55° to the film's normal": {"r²SCAN+rVV10": -5.0, "r²SCAN": -5.7, "PBEsol": -4.5, "LDA": 0.0, "methods_agree_on_the_sign": "too close to tell", "note": "In at least one method the other case's tetragonal cell is far from its pure phase."}}, "r²SCAN+rVV10_structure_of_the_polar_phase": {"cell_A": [[10.421, 0.133, 0.151], [0.118, 10.022, 0.151], [0.118, 0.133, 10.154]], "fractional_positions": {"Ca": "0.9893 0.9966 0.9882; 0.7604 0.4895 0.7471", "Hf": "0.9826 0.9901 0.5031; 0.0186 0.7582 0.2512; 0.9805 0.4931 0.5026; 0.0106 0.2568 0.7470; 0.7343 0.7600 0.4964; 0.7311 0.2585 0.5030; 0.5009 0.7644 0.7402; 0.5162 0.7590 0.2503; 0.4924 0.4935 0.0025; 0.4865 0.4894 0.5009; 0.5189 0.2588 0.7520; 0.2643 0.9858 0.2506; 0.2328 0.7580 0.0007; 0.2303 0.7589 0.4991; 0.2524 0.2631 0.9896", "Zr": "0.0150 0.7538 0.7528; 0.9870 0.4851 0.9970; 0.0126 0.2657 0.2692; 0.7645 0.9840 0.7460; 0.7693 0.9928 0.2516; 0.7438 0.7661 0.0184; 0.7664 0.4914 0.2501; 0.7343 0.2561 0.0021; 0.4853 0.9916 0.9959; 0.4833 0.9943 0.4983; 0.5168 0.2577 0.2524; 0.2541 0.9898 0.7545; 0.2635 0.4893 0.7432; 0.2669 0.4917 0.2463; 0.2354 0.2570 0.4974", "O": "0.8604 0.8449 0.8719; 0.8805 0.8456 0.6226; 0.8721 0.8546 0.3772; 0.8788 0.8435 0.1328; 0.9366 0.5874 0.8248; 0.8194 0.5923 0.5541; 0.9371 0.5847 0.3134; 0.8142 0.5814 0.0614; 0.8801 0.3336 0.8835; 0.8814 0.3467 0.6212; 0.8666 0.3556 0.3805; 0.8884 0.3506 0.1310; 0.9282 0.0808 0.7826; 0.8086 0.0801 0.5564; 0.9386 0.0877 0.3159; 0.8186 0.0946 0.0797; 0.6152 0.8603 0.8730; 0.6278 0.8896 0.6246; 0.6153 0.8928 0.3737; 0.6318 0.9005 0.1260; 0.5716 0.6542 0.5770; 0.6864 0.6642 0.3154; 0.5725 0.6580 0.0713; 0.6135 0.3825 0.8807; 0.6240 0.3858 0.6216; 0.6189 0.3954 0.3747; 0.6358 0.3924 0.1274; 0.6714 0.1412 0.8321; 0.5647 0.1533 0.5761; 0.6821 0.1601 0.3251; 0.5596 0.1560 0.0745; 0.3647 0.8568 0.8732; 0.3744 0.8549 0.6221; 0.3680 0.8509 0.3742; 0.3861 0.8536 0.1218; 0.4588 0.5899 0.8205; 0.3233 0.5929 0.5701; 0.4353 0.5872 0.3158; 0.3198 0.5865 0.0666; 0.3726 0.3622 0.8702; 0.3818 0.3507 0.6225; 0.3687 0.3570 0.3732; 0.3873 0.3538 0.1212; 0.4180 0.0966 0.8249; 0.3128 0.0897 0.5759; 0.4285 0.0892 0.3218; 0.3058 0.0877 0.0721; 0.1205 0.8780 0.8696; 0.1294 0.8945 0.6227; 0.1169 0.8936 0.3759; 0.1386 0.8875 0.1295; 0.1932 0.6541 0.8225; 0.0714 0.6535 0.5730; 0.1870 0.6591 0.3233; 0.0726 0.6471 0.0770; 0.1250 0.3907 0.8718; 0.1326 0.3904 0.6248; 0.1184 0.3989 0.3746; 0.1341 0.3599 0.1208; 0.1605 0.1454 0.8523; 0.0655 0.1604 0.5615; 0.1828 0.1582 0.3156"}}, "notes_on_the_results": {"doubts": ["In every method the tetragonal cell has distorted with the cell's own period, and only 22 to 36% of the Hf and Zr that could have eight bonds keep them. That can halve its permittivity."]}, "run_times": ["one phase's search with PET-MAD, and its r²SCAN+rVV10 relaxations in our DFT code, 3 runs (94 atoms): 1,163 to 1,721 s each on 4 vCPUs (AMD EPYC).", "one phase's search with PET-MAD, and its r²SCAN+rVV10 relaxations in our DFT code, 3 runs (94 atoms): 2,036 to 2,954 s each on 8 vCPUs (AMD EPYC).", "one phase's r²SCAN+rVV10 relaxations in our DFT code as a clamped film, with starts and steps from PET-MAD, 3 runs (94 atoms): 172 to 402 s each on 8 vCPUs (AMD EPYC, Intel Xeon).", "r²SCAN+rVV10 relaxations and responses to fields and strains, for 2 phases, in our DFT code (94 atoms): 2,032 s on 16 vCPUs (AMD EPYC).", "the phases relaxed again in r²SCAN, in our DFT code, with steps from PET-MAD (94 atoms): 379 s on 8 vCPUs (Intel Xeon).", "r²SCAN relaxations and responses to fields and strains, for 2 phases, in our DFT code (94 atoms): 2,041 s on 16 vCPUs (Intel Xeon).", "the phases relaxed again in PBEsol, in our DFT code, with steps from PET-MAD (94 atoms): 158 s on 8 vCPUs (Intel Xeon).", "PBEsol relaxations and responses to fields and strains, for 2 phases, in our DFT code (94 atoms): 953 s on 16 vCPUs (Intel Xeon).", "the phases relaxed again in LDA, in our DFT code, with steps from PET-MAD (94 atoms): 171 s on 8 vCPUs (Intel Xeon).", "LDA relaxations and responses to fields and strains, for 2 phases, in our DFT code (94 atoms): 1,833 s on 16 vCPUs (Intel Xeon).", "HSE06 single points in our DFT code, with a search for lower electronic states (94 atoms): 21 s on one H100."]}